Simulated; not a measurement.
{"series": "F (off-centre in a vacancy of Rh) paired with another guest in Rh", "what_changes": "the other guest", "about": "These values are gathered from the members' own records, and the series may have further members that aren't given here. A pair of members is compared in the methods that have both. The methods disagree on it if two put it in opposite orders, each by more than any stated margin, and it's otherwise too close to tell if one is within that margin. Signs are counted likewise. A percentage is null where the mean size is within the margin. Agreement between methods doesn't show that they're right.", "quantities": [{"quantity": "the greatest binding energy among the forms calculated, positive where the two attract, in eV", "methods_and_checks": ["Plane-wave PAW DFT in VASP 6.6.1, at 0 K and with no zero-point energy, in one periodic supercell of the ideal crystal. The learned potential PET-MAD proposed starts, and r²SCAN relaxed them. PBEsol and RPBE are single points on those structures, scaled to each one's own volume, and might themselves prefer others. All three share r²SCAN's corrections for a denser k-mesh and for elastic images. Against five measured pairs of substitutional metals in Cu and Ag, r²SCAN's mean error is 0.03 eV (29%), and it missed our mark on their differences, so close members may be out of order. It binds six measured pairs with interstitial guests in Nb and Ta 8 to 80% too weakly, which met our mark for two interstitials, and missed it for an interstitial with a substitutional guest. Compounds haven't been checked. In three tests in Al and Cu, a larger cell moved r²SCAN's values by 0.001 to 0.08 eV (2 to 60%)."], "members": [{"member": "C (between the sites)", "note": "r²SCAN's are 2.52 Å apart. Its own record lists doubts.", "r²SCAN": 0.438, "PBEsol": 0.425, "RPBE": 0.357}, {"member": "O (between the sites)", "note": "r²SCAN's are 2.22 Å apart. Its own record lists doubts.", "r²SCAN": 1.224, "PBEsol": 1.349, "RPBE": 1.179}], "agreement": {"margin": 0.02, "all methods": {"on_each_member's_sign": {"agree": 2, "disagree": 0}, "on_each_pair's_order": {"agree": 1, "disagree": 0}}, "PBEsol against r²SCAN": {"on_each_member's_sign": {"agree": 2, "disagree": 0}, "on_each_pair's_order": {"agree": 1, "disagree": 0}, "mean_difference": 0.056, "mean_absolute_difference_as_percent_of_the_mean_size": 8.3, "mean_absolute_difference_in_changes_between_members_as_percent_of_their_mean_size": 17.6}, "RPBE against r²SCAN": {"on_each_member's_sign": {"agree": 2, "disagree": 0}, "on_each_pair's_order": {"agree": 1, "disagree": 0}, "mean_difference": -0.063, "mean_absolute_difference_as_percent_of_the_mean_size": 7.6, "mean_absolute_difference_in_changes_between_members_as_percent_of_their_mean_size": 4.6}}}, {"quantity": "the binding energy of the closest form calculated (r²SCAN's lowest of any within 0.15 Å of the least distance), positive where the two attract, in eV", "methods_and_checks": ["Plane-wave PAW DFT in VASP 6.6.1, at 0 K and with no zero-point energy, in one periodic supercell of the ideal crystal. The learned potential PET-MAD proposed starts, and r²SCAN relaxed them. PBEsol and RPBE are single points on those structures, scaled to each one's own volume, and might themselves prefer others. All three share r²SCAN's corrections for a denser k-mesh and for elastic images. Against five measured pairs of substitutional metals in Cu and Ag, r²SCAN's mean error is 0.03 eV (29%), and it missed our mark on their differences, so close members may be out of order. It binds six measured pairs with interstitial guests in Nb and Ta 8 to 80% too weakly, which met our mark for two interstitials, and missed it for an interstitial with a substitutional guest. Compounds haven't been checked. In three tests in Al and Cu, a larger cell moved r²SCAN's values by 0.001 to 0.08 eV (2 to 60%)."], "members": [{"member": "C (between the sites)", "note": "r²SCAN's are 2.52 Å apart. Its own record lists doubts.", "r²SCAN": 0.438, "PBEsol": 0.425, "RPBE": 0.357}, {"member": "O (between the sites)", "note": "r²SCAN's are 2.22 Å apart. Its own record lists doubts.", "r²SCAN": 1.224, "PBEsol": 1.349, "RPBE": 1.179}], "agreement": {"margin": 0.02, "all methods": {"on_each_member's_sign": {"agree": 2, "disagree": 0}, "on_each_pair's_order": {"agree": 1, "disagree": 0}}, "PBEsol against r²SCAN": {"on_each_member's_sign": {"agree": 2, "disagree": 0}, "on_each_pair's_order": {"agree": 1, "disagree": 0}, "mean_difference": 0.056, "mean_absolute_difference_as_percent_of_the_mean_size": 8.3, "mean_absolute_difference_in_changes_between_members_as_percent_of_their_mean_size": 17.6}, "RPBE against r²SCAN": {"on_each_member's_sign": {"agree": 2, "disagree": 0}, "on_each_pair's_order": {"agree": 1, "disagree": 0}, "mean_difference": -0.063, "mean_absolute_difference_as_percent_of_the_mean_size": 7.6, "mean_absolute_difference_in_changes_between_members_as_percent_of_their_mean_size": 4.6}}}]}